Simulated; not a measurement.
{"formula": "ScPd5Te", "space_group": "P4/mmm", "property": "plasma frequency and Fermi velocity", "method": {"name": "r²SCAN", "program": "The DFT code and BoltzTraP2 26.3.1", "known_error": "In our tests on 28 metals, its plasma frequencies missed the measured ones by 13% in the median and were mostly too high, most of all in the magnets Fe and FeSn, at 1.7 and 2.6 times the measured."}, "notes": ["BoltzTraP2 interpolated the bands from 405 irreducible k-points. The sums over the Fermi surface are at 300 K, without spin–orbit coupling. The plasma frequency is Drude's, unscreened. All electrons are taken to have one mean free path λ, which isn't calculated. Correlations that make electrons heavier are left out."], "structure": {"cell": {"a": 4.068, "c": 7.378}, "sites": [["Sc", "1a", 0, 0, 0], ["Pd", "1c", 0.5, 0.5, 0], ["Pd", "4i", 0, 0.5, 0.2601], ["Te", "1d", 0.5, 0.5, 0.5]], "relaxed_in": "r²SCAN", "starting_structure": "a calculated one from the Alexandria database"}, "values": {"plasma_frequency_eV": 2.53, "rms_fermi_velocity_1e5_m_per_s": 2.89, "resistivity_times_mean_free_path_1e-16_ohm_m2": 25.0, "lowest_plasma_frequency_eV": 2.25, "highest_plasma_frequency_eV": 2.66, "resistivity_times_mean_free_path_along_best_axis_1e-16_ohm_m2": 21.2, "resistivity_times_mean_free_path_along_worst_axis_1e-16_ohm_m2": 38.6}, "ground_state": {"method": "r²SCAN", "program": "dft", "energy_above_hull_meV_per_atom": 17, "magnetic_order": "none"}, "notes_on_the_results": {"notes": ["The plasma frequency is 2.66 eV in the ab plane and 2.25 along c, with a root mean square of 2.53. On their own k-mesh, these sums have 0.51 states per eV and atom at the Fermi level.", "The resistivity times λ is 21.2 × 10⁻¹⁶ Ω m² in the ab plane and 38.6 along c, with a harmonic mean of 25.0."]}, "run_times": {"this_property": ["r²SCAN single point with band energies, 2 runs (7 atoms, 384 k-points): 17 s (bands at 72 k-points) and 21 s (bands at 168 k-points) on 4 vCPUs (AMD EPYC).", "r²SCAN single point with band energies, 3 runs (7 atoms, 384 k-points): from 10 s to 13 s (both of those: bands at 320 k-points) on 16 vCPUs (AMD EPYC), summing to 35 s.", "BoltzTraP2, band interpolation and Boltzmann transport, 3 runs (7 atoms, 4 bands): from 3 s (72 irreducible k-points) to 5 s (405 irreducible k-points) on 4 vCPUs (AMD EPYC), summing to 13 s.", "Together these used 13 vCPU-minutes."]}}